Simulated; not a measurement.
{"formula": "LaVO4", "space_group": "P2_1/c", "property": "the optical frequencies, with the atoms that move in each", "method": {"name": "lattice dynamics at Γ, starting from the crystal as relaxed in PBE+D3", "program": "our DFT code", "run_in": "PBE+D3", "as_run": ["Our DFT code calculated the vibrations at Γ by perturbation theory in PBE+D3, for the relaxed crystal."], "in_general": "The harmonic frequencies at the zone centre of the primitive cell are calculated in the ground state's own method and magnetic order, for a metal or an insulator. They leave out the longitudinal shift, anharmonicity and the rest of the zone, so they can't show that a crystal is stable. Against 15 or more crystals' measurements, r²SCAN's and HSE06's highest frequency was typically 2 or 3% off, more if soft. Our DFT code gives the force constants, or VASP the forces on displaced atoms, from which our own scripts take them. The scripts impose the crystal's symmetry and the acoustic sum rule, and find the modes."}, "notes": ["Our DFT code calculated the vibrations at Γ by perturbation theory in PBE+D3, for the relaxed crystal."], "structure": {"cell": {"a": 6.716, "b": 7.285, "c": 8.392, "beta": 125.73}, "sites": [["La", "4e", 0.1748, 0.1562, 0.2772], ["V", "4e", 0.3151, 0.6646, 0.1997], ["O", "4e", 0.1132, 0.6545, 0.614], ["O", "4e", 0.181, 0.0021, 0.7552], ["O", "4e", 0.344, 0.6047, 0.0182], ["O", "4e", 0.3876, 0.2198, 0.1165]], "relaxed_in": "PBE+D3", "starting_structure": "a measured one from the Crystallography Open Database"}, "values": {"lowest_optical_vibration_at_Γ_in_cm⁻¹": 65, "highest_vibration_at_Γ_without_the_longitudinal_shift_in_cm⁻¹": 875}, "notes_on_the_results": {"notes": ["Optical vibrations at Γ in cm⁻¹, each with the element that has the largest share of its kinetic energy: 65 (71% La), 70 (77% La), 78 (77% La), 88 (75% La), 88 (61% La), 97 (52% O), 100 (76% La), 102 (86% La), 115 (77% La), 119 (66% O), 124 (74% La), 128 (60% O), 134 (62% O), 141 (64% O), 150 (51% O), 152 (92% O), 153 (67% O), 154 (46% O), 162 (38% O), 164 (41% O), 166 (44% O), 185 (49% O), 185 (79% O), 191 (81% O), 198 (54% O), 215 (86% O), 222 (75% O), 224 (77% O), 224 (84% O), 233 (72% O), 246 (79% O), 248 (97% O), 251 (93% O), 281 (88% O), 287 (92% O), 295 (81% O), 300 (94% O), 319 (84% O), 321 (95% O), 339 (97% O), 346 (88% O), 357 (94% O), 359 (95% O), 374 (95% O), 382 (89% O), 382 (87% O), 390 (90% O), 412 (78% O), 418 (93% O), 421 (72% O), 425 (77% O), 428 (95% O), 468 (81% O), 758 (65% O), 761 (67% O), 766 (64% O), 777 (66% O), 783 (64% O), 784 (68% O), 802 (70% O), 813 (72% O), 822 (69% O), 826 (78% O), 830 (69% O), 845 (98% O), 846 (86% O), 859 (98% O), 862 (84% O), 875 (79% O). In a polar crystal these are the transverse frequencies.", "Each element's frequency in cm⁻¹, if one of its atoms moved in every primitive cell, all in step, with the other atoms held, as a root mean square over sites and directions: La 125, V 503 and O 479. The root mean square of all the frequencies at Γ, with the three acoustic ones as zero, is 445 cm⁻¹."]}, "run_times": {"this_calculation": ["Our DFT code, PBE+D3 DFPT Γ-point phonons with their ground state (24 atoms, 36 k-points): 3.6 min on 16 vCPUs (AMD EPYC)."]}}